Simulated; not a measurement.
{"material": "TaNi₃ on GaN(10-10)", "family": "contacts to nitride semiconductors", "design": {"semiconductor": "GaN", "face": "(10-10)", "contact": "TaNi3"}, "name": "TaNi₃ on GaN(10-10)", "semiconductor": "GaN", "semiconductor_face": "(10-10)", "contact": "TaNi3", "contact_structure": "relaxed from COD 1522612", "contact_space_group": "I4/mmm", "spin": "none, so any magnetic order is left out", "terminating_element": null, "segregated_element": null, "method": "Periodic cells of alternating semiconductor and contact, each with two interfaces and its own orientation of the contact, which takes the strain. The learned potential PET-MAD chose each cell's endings and arrangement. Our DFT code then relaxed all but the semiconductor's middle in r²SCAN (PAW, 480 eV). A barrier joins r²SCAN's Fermi level to the bulk's HSE06 band edges through the electrostatic potential in that middle, with spin–orbit coupling in the valence edge. It and the interface energy are means of the cell's two interfaces. The interface energy is against the bulk semiconductor and the strained contact, whose strain energy is the learned potential's, at the chemical potentials given, which are in the middle of any range that is left free, and against the pure element for any added atoms. That with no reservoir has each cell at the potentials that favour it least, of those that the two crystals allow. A relaxation has settled once its forces are under 0.12 eV/Å and the next step promises under 0.03 eV, or once they are under 0.35 eV/Å and two steps have gained under 0.03 eV.", "check_against_measurements": {"summary": "This method failed its comparison with measurements on such contacts. Against published electron barriers of 13 contacts on GaN and AlN, it was 1.16 eV off (root mean square), though studies of n-type and p-type layers differ by more than that among themselves. Within one study, the difference between two contacts was 1.00 eV off, which is worse than the 0.42 eV of predicting none. AlGaN₂, BN, most compounds and interface energies are unchecked. That comparison came before the search was made to favour stoichiometric faces, and a rerun of most of its cases was still worse than predicting none. The calculated gaps of GaN and AlN are 3.15 and 5.61 eV, against a measured 3.43 (Liu et al., MRS Proceedings) and 6.02 (Physical Review B 82, 075208, 2010). So these values are this method's, and aren't known to be a real contact's.", "properties": {}}, "notes": ["every interface is clean and at 0 K; the search lets the outer 3 to 4 Å of each crystal mix, which for a reactive metal can take up most or all of the contact, as that may be only 11 Å thick", "the search is short and can miss the lowest arrangement, and the barriers have no image lowering or band bending", "the k-mesh is shifted to leave out the zone's centre, so states at a band's very edge aren't sampled; a negative barrier means that the Fermi level lies in the band, and its size is rough", "VASP supplied the band edges' small steps from the k-mesh to the true extrema, and the spin–orbit shift", "in choosing the cells, any more or less N than a stoichiometric face has was priced at whichever end of the semiconductor's range of chemical potentials favours it least"], "electron_barrier_eV": 0.87, "hole_barrier_eV": 2.28, "hse06_band_gap_eV": 3.15, "interface_energy_J_per_m2": 1.67, "interface_energy_with_no_reservoir_J_per_m2": 1.74, "values_are": "means over the cells", "cells_without_a_result": 0, "barrier_standard_error_eV": 0.16, "barrier_standard_error_is": "from the 0.27 eV by which such a contact's cells usually scatter", "chemical_potentials_against_the_elements_eV": {"Ga": -0.65, "N": -0.65, "Ta": -0.68, "Ni": -0.23}, "cells": [{"contact_face": "(112)", "contact_strains_percent": [2.0, -5.5], "area_angstrom2": 66.2, "formula": "Ga64N64Ni63Ta21", "electron_barrier_eV": 1.05, "hole_barrier_eV": 2.1, "interface_energy_J_per_m2": 1.52, "k_mesh": [6, 2, 1], "largest_force_eV_per_angstrom": 0.099, "relaxation_settled": true, "thickest_mixed_layer_angstrom": 0.0, "contact_atoms": 84, "contact_atoms_over_3.6_angstrom_from_the_semiconductors": 60, "structure_from_the_learned_potential": {"lattice_angstrom": [[0.0, 5.194, 0.0], [-12.754, 0.0, 0.0], [2.18, 2.612, 37.235]], "species": ["Ta", "Ta", "Ni", "Ni", "Ni", "Ta", "Ni", "Ni", "Ni", "Ni", "Ni", "Ni", "Ni", "Ni", "Ni", "Ni", "Ni", "Ni", "Ni", "Ni", "Ni", "Ta", "Ta", "Ta", "N", "N", "Ga", "Ga", "Ga", "Ga", "N", "N", "Ga", "Ga", "N", "Ga", "N", "N", "N", "Ga", "N", "Ga", "N", "N", "Ga", "Ga", "Ga", "N", "N", "N", "N", "N", "Ga", "Ga", "Ga", "Ga", "Ga", "N", "Ga", "N", "Ga", "N", "Ga", "N", "Ga", "N", "Ga", "N", "Ga", "N", "Ga", "N", "Ga", "N", "Ga", "N", "Ga", "N", "Ga", "N", "Ga", "N", "Ga", "N", "Ga", "N", "Ga", "N", "Ga", "N", "Ga", "N", "Ga", "N", "Ga", "N", "Ga", "N", "Ga", "N", "Ga", "N", "Ga", "N", "Ga", "N", "Ga", "N", "Ga", "N", "Ga", "N", "Ga", "N", "Ga", "N", "Ga", "N", "Ga", "N", "Ga", "Ga", "Ga", "Ga", "N", "N", "N", "N", "N", "Ga", "Ga", "Ga", "N", "N", "Ga", "N", "Ga", "N", "N", "N", "Ga", "N", "Ga", "Ga", "N", "N", "Ga", "Ga", "Ga", "Ga", "N", "N", "Ta", "Ta", "Ta", "Ni", "Ni", "Ni", "Ni", "Ni", "Ni", "Ni", "Ni", "Ni", "Ni", "Ni", "Ni", "Ni", "Ni", "Ni", "Ni", "Ni", "Ta", "Ni", "Ta", "Ta", "Ni", "Ni", "Ni", "Ta", "Ta", "Ta", "Ni", "Ni", "Ni", "Ni", "Ni", "Ni", "Ni", "Ni", "Ni", "Ta", "Ta", "Ta", "Ni", "Ni", "Ni", "Ni", "Ni", "Ni", "Ni", "Ni", "Ni", "Ta", "Ta", "Ta", "Ni", "Ni", "Ni", "Ni", "Ni", "Ni"], "cartesian_positions_angstrom": [[-2.492, 0.54, -14.473], [-6.785, 0.562, -14.366], [-4.637, 1.866, -14.437], [-4.644, 4.406, -14.434], [-2.499, 3.137, -14.381], [-11.016, 0.56, -14.344], [-6.745, 3.136, -14.328], [-10.996, 3.135, -14.306], [-0.383, 4.392, -14.39], [-0.377, 1.88, -14.363], [-8.904, 4.389, -14.311], [-8.898, 1.898, -14.277], [-5.23, 0.547, -12.418], [-3.16, 4.493, -12.43], [-11.693, 4.43, -12.359], [-3.154, 1.766, -12.427], [-1.008, 0.54, -12.396], [-7.384, 4.434, -12.348], [-9.54, 0.524, -12.261], [-7.41, 1.818, -12.225], [-11.674, 1.838, -12.22], [-5.218, 3.107, -12.08], [-1.132, 3.119, -12.046], [-9.542, 3.14, -11.896], [-11.061, 3.196, -10.272], [-8.083, 3.203, -10.258], [-11.133, 0.098, -10.202], [-7.985, 0.098, -10.186], [-1.603, 0.1, -10.154], [-4.797, 0.096, -10.15], [-4.841, 3.256, -10.098], [-1.527, 3.259, -10.074], [-6.465, 2.59, -9.22], [-3.189, 2.612, -9.229], [-12.722, 0.646, -9.187], [-12.662, 2.59, -9.207], [-3.195, 0.663, -9.187], [-6.41, 0.647, -9.168], [-9.565, 0.62, -9.15], [-9.571, 2.549, -9.095], [-6.408, 3.234, -7.389], [-12.743, 5.191, -7.352], [-12.721, 3.234, -7.382], [-3.19, 3.242, -7.391], [-6.388, 5.19, -7.342], [-3.19, 5.199, -7.35], [-9.565, 5.18, -7.315], [-9.567, 3.23, -7.323], [-1.588, 0.639, -6.449], [-4.789, 0.639, -6.444], [-11.159, 0.634, -6.424], [-7.974, 0.635, -6.421], [-4.788, 2.598, -6.46], [-1.59, 2.598, -6.46], [-7.962, 2.585, -6.411], [-11.167, 2.585, -6.407], [-4.782, 0.002, -4.597], [-4.786, 3.236, -4.62], [-1.594, 0.002, -4.599], [-1.592, 3.236, -4.621], [-11.161, -0.001, -4.582], [-11.16, 3.239, -4.594], [-7.97, -0.001, -4.581], [-7.971, 3.239, -4.596], [-6.377, 2.599, -3.682], [-6.377, 0.642, -3.682], [-3.188, 2.599, -3.682], [-3.188, 0.642, -3.682], [0.0, 2.599, -3.682], [0.0, 0.642, -3.682], [-9.565, 2.599, -3.682], [-9.565, 0.642, -3.682], [-3.188, 0.002, -1.841], [-3.188, 3.239, -1.841], [0.0, 0.002, -1.841], [0.0, 3.239, -1.841], [-9.565, 0.002, -1.841], [-9.565, 3.239, -1.841], [-6.377, 0.002, -1.841], [-6.377, 3.239, -1.841], [-4.783, 2.599, -0.92], [-4.783, 0.642, -0.92], [-1.594, 2.599, -0.92], [-1.594, 0.642, -0.92], [-11.16, 2.599, -0.92], [-11.16, 0.642, -0.92], [-7.971, 2.599, -0.92], [-7.971, 0.642, -0.92], [-1.594, 0.002, 0.92], [-1.594, 3.239, 0.92], [-11.16, 0.002, 0.92], [-11.16, 3.239, 0.92], [-7.971, 0.002, 0.92], [-7.971, 3.239, 0.92], [-4.783, 0.002, 0.92], [-4.783, 3.239, 0.92], [-3.188, 2.599, 1.841], [-3.188, 0.642, 1.841], [0.0, 2.599, 1.841], [0.0, 0.642, 1.841], [-9.565, 2.599, 1.841], [-9.565, 0.642, 1.841], [-6.377, 2.599, 1.841], [-6.377, 0.642, 1.841], [0.0, 0.002, 3.682], [0.0, 3.239, 3.682], [-9.565, 0.002, 3.682], [-9.565, 3.239, 3.682], [-6.377, 0.002, 3.682], [-6.377, 3.239, 3.682], [-3.188, 0.002, 3.682], [-3.188, 3.239, 3.682], [-1.592, 2.598, 4.583], [-1.595, 0.644, 4.594], [-11.16, 2.601, 4.6], [-11.162, 0.642, 4.62], [-7.97, 2.601, 4.597], [-7.968, 0.642, 4.62], [-4.783, 2.598, 4.58], [-4.784, 0.644, 4.594], [-1.585, 5.188, 6.408], [-4.791, 5.188, 6.409], [-7.965, 5.202, 6.46], [-11.163, 5.202, 6.461], [-4.779, 3.238, 6.42], [-1.594, 3.238, 6.425], [-7.965, 3.244, 6.444], [-11.166, 3.243, 6.449], [-3.189, 0.641, 7.321], [-3.188, 2.591, 7.314], [-9.563, 2.612, 7.35], [-6.364, 2.603, 7.341], [-9.563, 0.654, 7.39], [-0.032, 0.646, 7.383], [-0.01, 2.603, 7.354], [-6.345, 0.646, 7.388], [-3.184, 5.156, 9.093], [-3.19, 3.227, 9.148], [-6.343, 3.258, 9.167], [-9.558, 3.274, 9.187], [-0.089, 5.199, 9.209], [-0.03, 3.255, 9.19], [-6.288, 5.2, 9.218], [-9.561, 5.223, 9.229], [-11.222, 0.676, 10.074], [-7.908, 0.675, 10.097], [-7.956, 2.704, 10.144], [-11.148, 2.71, 10.153], [-4.768, 2.71, 10.184], [-1.62, 2.705, 10.2], [-1.698, 0.612, 10.261], [-4.671, 0.614, 10.266], [-3.188, 0.564, 11.891], [-11.609, 0.535, 12.049], [-7.522, 0.526, 12.081], [-5.326, 4.437, 12.21], [-1.065, 4.447, 12.228], [-3.196, 3.138, 12.261], [-5.352, 1.855, 12.344], [-9.585, 4.376, 12.424], [-11.73, 3.155, 12.399], [-1.041, 1.855, 12.365], [-9.578, 1.914, 12.429], [-7.506, 3.161, 12.411], [-3.839, 4.512, 14.273], [-3.833, 1.809, 14.307], [-12.358, 4.491, 14.37], [-1.741, 0.554, 14.305], [-12.353, 1.813, 14.392], [-5.992, 0.556, 14.324], [-8.091, 1.826, 14.429], [-10.238, 0.556, 14.379], [-5.95, 3.176, 14.36], [-8.098, 4.478, 14.435], [-1.723, 3.172, 14.35], [-10.244, 3.153, 14.475], [-6.687, 4.448, 16.516], [-10.95, 4.46, 16.53], [-2.449, 4.448, 16.466], [-4.573, 0.559, 16.443], [-8.817, 0.562, 16.527], [-0.337, 0.556, 16.475], [-8.81, 3.157, 16.548], [-0.31, 3.156, 16.485], [-4.552, 3.157, 16.46], [-6.684, 1.868, 16.514], [-10.95, 1.851, 16.535], [-2.445, 1.866, 16.468], [-5.279, 1.839, 18.616], [-9.526, 1.847, 18.647], [-1.031, 1.847, 18.589], [-3.163, 3.155, 18.59], [-7.396, 3.155, 18.645], [-11.656, 3.157, 18.619], [-7.4, 0.56, 18.649], [-11.656, 0.559, 18.618], [-3.158, 0.56, 18.585], [-5.279, 4.472, 18.617], [-9.525, 4.464, 18.646], [-1.032, 4.464, 18.591], [-3.87, 4.448, 20.716], [-8.109, 4.447, 20.769], [-12.36, 4.46, 20.706], [-1.74, 0.562, 20.708], [-5.986, 0.559, 20.79], [-10.222, 0.556, 20.763], [-6.006, 3.157, 20.772], [-10.247, 3.156, 20.754], [-1.747, 3.157, 20.687], [-3.872, 1.867, 20.719], [-8.113, 1.867, 20.769], [-12.361, 1.851, 20.702]]}, "structure_relaxed_in_r2scan": {"lattice_angstrom": [[0.0, 5.194, 0.0], [-12.754, 0.0, 0.0], [2.17, 2.618, 37.295]], "species": ["Ta", "Ta", "Ni", "Ni", "Ni", "Ta", "Ni", "Ni", "Ni", "Ni", "Ni", "Ni", "Ni", "Ni", "Ni", "Ni", "Ni", "Ni", "Ni", "Ni", "Ni", "Ta", "Ta", "Ta", "N", "N", "Ga", "Ga", "Ga", "Ga", "N", "N", "Ga", "Ga", "N", "Ga", "N", "N", "N", "Ga", "N", "Ga", "N", "N", "Ga", "Ga", "Ga", "N", "N", "N", "N", "N", "Ga", "Ga", "Ga", "Ga", "Ga", "N", "Ga", "N", "Ga", "N", "Ga", "N", "Ga", "N", "Ga", "N", "Ga", "N", "Ga", "N", "Ga", "N", "Ga", "N", "Ga", "N", "Ga", "N", "Ga", "N", "Ga", "N", "Ga", "N", "Ga", "N", "Ga", "N", "Ga", "N", "Ga", "N", "Ga", "N", "Ga", "N", "Ga", "N", "Ga", "N", "Ga", "N", "Ga", "N", "Ga", "N", "Ga", "N", "Ga", "N", "Ga", "N", "Ga", "N", "Ga", "N", "Ga", "N", "Ga", "Ga", "Ga", "Ga", "N", "N", "N", "N", "N", "Ga", "Ga", "Ga", "N", "N", "Ga", "N", "Ga", "N", "N", "N", "Ga", "N", "Ga", "Ga", "N", "N", "Ga", "Ga", "Ga", "Ga", "N", "N", "Ta", "Ta", "Ta", "Ni", "Ni", "Ni", "Ni", "Ni", "Ni", "Ni", "Ni", "Ni", "Ni", "Ni", "Ni", "Ni", "Ni", "Ni", "Ni", "Ni", "Ta", "Ni", "Ta", "Ta", "Ni", "Ni", "Ni", "Ta", "Ta", "Ta", "Ni", "Ni", "Ni", "Ni", "Ni", "Ni", "Ni", "Ni", "Ni", "Ta", "Ta", "Ta", "Ni", "Ni", "Ni", "Ni", "Ni", "Ni", "Ni", "Ni", "Ni", "Ta", "Ta", "Ta", "Ni", "Ni", "Ni", "Ni", "Ni", "Ni"], "cartesian_positions_angstrom": [[-2.5, 0.526, -14.507], [-6.799, 0.537, -14.398], [-4.657, 1.854, -14.457], [-4.662, 4.39, -14.455], [-2.519, 3.125, -14.405], [-11.016, 0.532, -14.396], [-6.756, 3.117, -14.367], [-11.014, 3.117, -14.346], [-0.401, 4.381, -14.42], [-0.395, 1.863, -14.401], [-8.917, 4.366, -14.324], [-8.914, 1.882, -14.295], [-5.261, 0.544, -12.414], [-3.185, 4.497, -12.449], [-11.732, 4.423, -12.406], [-3.18, 1.752, -12.454], [-1.045, 0.535, -12.405], [-7.412, 4.419, -12.372], [-9.59, 0.513, -12.259], [-7.44, 1.79, -12.278], [-11.702, 1.785, -12.33], [-5.242, 3.104, -12.092], [-1.15, 3.108, -12.066], [-9.597, 3.12, -11.885], [-11.027, 3.258, -10.148], [-8.097, 3.234, -10.22], [-11.109, 0.097, -10.22], [-7.996, 0.103, -10.214], [-1.598, 0.106, -10.185], [-4.803, 0.098, -10.178], [-4.841, 3.25, -10.1], [-1.527, 3.256, -10.083], [-6.473, 2.596, -9.233], [-3.189, 2.614, -9.235], [-12.714, 0.658, -9.201], [-12.645, 2.603, -9.222], [-3.194, 0.661, -9.19], [-6.415, 0.652, -9.173], [-9.552, 0.657, -9.13], [-9.56, 2.58, -9.062], [-6.402, 3.24, -7.381], [-12.739, 5.2, -7.375], [-12.728, 3.243, -7.373], [-3.188, 3.245, -7.384], [-6.39, 5.197, -7.359], [-3.188, 5.202, -7.366], [-9.56, 5.196, -7.32], [-9.557, 3.251, -7.277], [-1.586, 0.643, -6.45], [-4.785, 0.642, -6.444], [-11.162, 0.645, -6.42], [-7.966, 0.644, -6.41], [-4.787, 2.6, -6.468], [-1.588, 2.601, -6.467], [-7.953, 2.592, -6.406], [-11.17, 2.595, -6.409], [-4.783, 0.003, -4.607], [-4.785, 3.237, -4.615], [-1.593, 0.003, -4.61], [-1.593, 3.238, -4.614], [-11.162, 0.002, -4.591], [-11.161, 3.243, -4.582], [-7.969, 0.0, -4.586], [-7.968, 3.243, -4.58], [-6.377, 2.599, -3.682], [-6.377, 0.642, -3.682], [-3.188, 2.599, -3.682], [-3.188, 0.642, -3.682], [0.0, 2.599, -3.682], [0.0, 0.642, -3.682], [-9.565, 2.599, -3.682], [-9.565, 0.642, -3.682], [-3.188, 0.002, -1.841], [-3.188, 3.239, -1.841], [0.0, 0.002, -1.841], [0.0, 3.239, -1.841], [-9.565, 0.002, -1.841], [-9.565, 3.239, -1.841], [-6.377, 0.002, -1.841], [-6.377, 3.239, -1.841], [-4.783, 2.599, -0.92], [-4.783, 0.642, -0.92], [-1.594, 2.599, -0.92], [-1.594, 0.642, -0.92], [-11.16, 2.599, -0.92], [-11.16, 0.642, -0.92], [-7.971, 2.599, -0.92], [-7.971, 0.642, -0.92], [-1.594, 0.002, 0.92], [-1.594, 3.239, 0.92], [-11.16, 0.002, 0.92], [-11.16, 3.239, 0.92], [-7.971, 0.002, 0.92], [-7.971, 3.239, 0.92], [-4.783, 0.002, 0.92], [-4.783, 3.239, 0.92], [-3.188, 2.599, 1.841], [-3.188, 0.642, 1.841], [0.0, 2.599, 1.841], [0.0, 0.642, 1.841], [-9.565, 2.599, 1.841], [-9.565, 0.642, 1.841], [-6.377, 2.599, 1.841], [-6.377, 0.642, 1.841], [0.0, 0.002, 3.682], [0.0, 3.239, 3.682], [-9.565, 0.002, 3.682], [-9.565, 3.239, 3.682], [-6.377, 0.002, 3.682], [-6.377, 3.239, 3.682], [-3.188, 0.002, 3.682], [-3.188, 3.239, 3.682], [-1.592, 2.599, 4.591], [-1.592, 0.647, 4.582], [-11.161, 2.601, 4.609], [-11.161, 0.642, 4.613], [-7.971, 2.6, 4.606], [-7.969, 0.641, 4.614], [-4.785, 2.598, 4.586], [-4.786, 0.646, 4.579], [-1.584, 5.194, 6.409], [-4.801, 5.191, 6.404], [-7.966, 5.199, 6.467], [-11.166, 5.201, 6.466], [-4.788, 3.243, 6.409], [-1.592, 3.244, 6.42], [-7.968, 3.242, 6.442], [-11.167, 3.243, 6.449], [-3.198, 0.656, 7.276], [-3.194, 2.602, 7.319], [-9.565, 2.609, 7.364], [-6.364, 2.603, 7.357], [-9.565, 0.652, 7.382], [-0.026, 0.649, 7.372], [-0.015, 2.606, 7.374], [-6.352, 0.646, 7.38], [-3.196, 5.18, 9.061], [-3.203, 3.258, 9.129], [-6.339, 3.254, 9.17], [-9.559, 3.265, 9.188], [-0.107, 5.206, 9.221], [-0.039, 3.26, 9.199], [-6.28, 5.198, 9.231], [-9.562, 5.217, 9.234], [-11.224, 0.667, 10.08], [-7.911, 0.66, 10.098], [-7.951, 2.702, 10.176], [-11.154, 2.71, 10.181], [-4.759, 2.706, 10.212], [-1.643, 2.699, 10.218], [-1.727, 0.666, 10.14], [-4.656, 0.641, 10.222], [-3.137, 0.537, 11.881], [-11.59, 0.524, 12.065], [-7.497, 0.521, 12.089], [-5.296, 4.405, 12.267], [-1.035, 4.397, 12.33], [-3.146, 3.124, 12.256], [-5.325, 1.836, 12.369], [-9.558, 4.364, 12.45], [-11.694, 3.148, 12.402], [-1.004, 1.844, 12.406], [-9.553, 1.915, 12.443], [-7.476, 3.156, 12.408], [-3.824, 4.497, 14.287], [-3.82, 1.786, 14.32], [-12.342, 4.477, 14.398], [-1.723, 0.538, 14.342], [-12.336, 1.801, 14.418], [-5.982, 0.538, 14.362], [-8.075, 1.81, 14.45], [-10.218, 0.545, 14.4], [-5.938, 3.152, 14.39], [-8.08, 4.469, 14.451], [-1.723, 3.147, 14.393], [-10.236, 3.141, 14.502], [-6.674, 4.429, 16.541], [-10.933, 4.447, 16.556], [-2.438, 4.434, 16.492], [-4.561, 0.546, 16.465], [-8.801, 0.55, 16.549], [-0.321, 0.546, 16.498], [-8.794, 3.145, 16.564], [-0.296, 3.144, 16.509], [-4.533, 3.143, 16.482], [-6.672, 1.86, 16.54], [-10.933, 1.843, 16.56], [-2.436, 1.852, 16.496], [-5.284, 1.826, 18.644], [-9.53, 1.834, 18.673], [-1.037, 1.834, 18.616], [-3.168, 3.144, 18.618], [-7.4, 3.144, 18.67], [-11.66, 3.146, 18.645], [-7.403, 0.548, 18.675], [-11.66, 0.548, 18.645], [-3.165, 0.548, 18.614], [-5.284, 4.464, 18.644], [-9.529, 4.459, 18.672], [-1.038, 4.459, 18.617], [-3.893, 4.431, 20.747], [-8.13, 4.436, 20.797], [-12.388, 4.448, 20.734], [-1.766, 0.552, 20.74], [-6.007, 0.548, 20.823], [-10.247, 0.548, 20.793], [-6.034, 3.145, 20.806], [-10.272, 3.146, 20.782], [-1.773, 3.147, 20.725], [-3.895, 1.861, 20.748], [-8.132, 1.854, 20.794], [-12.388, 1.844, 20.73]]}}, {"contact_face": "(112)", "contact_strains_percent": [6.3, 2.0], "area_angstrom2": 49.7, "formula": "Ga54N54Ni42Ta14", "electron_barrier_eV": 0.86, "hole_barrier_eV": 2.29, "interface_energy_J_per_m2": 1.57, "k_mesh": [6, 4, 1], "largest_force_eV_per_angstrom": 0.045, "relaxation_settled": true, "thickest_mixed_layer_angstrom": 0.0, "contact_atoms": 56, "contact_atoms_over_3.6_angstrom_from_the_semiconductors": 38, "structure_from_the_learned_potential": {"lattice_angstrom": [[0.0, 5.194, 0.0], [-9.565, 0.0, 0.0], [0.882, 2.606, 39.586]], "species": ["Ni", "Ni", "Ta", "Ta", "Ni", "Ni", "Ni", "Ni", "Ni", "Ni", "Ni", "Ni", "Ni", "Ni", "Ta", "Ta", "N", "N", "Ga", "Ga", "Ga", "N", "Ga", "N", "Ga", "N", "N", "Ga", "N", "N", "Ga", "Ga", "N", "Ga", "Ga", "N", "Ga", "N", "Ga", "N", "N", "N", "N", "Ga", "Ga", "Ga", "Ga", "N", "Ga", "N", "Ga", "N", "Ga", "N", "Ga", "N", "Ga", "N", "Ga", "N", "Ga", "N", "Ga", "N", "Ga", "N", "Ga", "N", "Ga", "N", "Ga", "N", "Ga", "N", "Ga", "N", "Ga", "N", "Ga", "N", "Ga", "N", "Ga", "N", "Ga", "N", "Ga", "N", "Ga", "N", "Ga", "N", "Ga", "N", "Ga", "Ga", "Ga", "N", "N", "N", "N", "Ga", "N", "Ga", "N", "Ga", "Ga", "N", "Ga", "Ga", "N", "N", "Ga", "N", "N", "N", "Ga", "Ga", "N", "Ga", "Ga", "Ga", "N", "N", "Ta", "Ta", "Ni", "Ni", "Ni", "Ni", "Ni", "Ni", "Ni", "Ni", "Ni", "Ni", "Ni", "Ta", "Ta", "Ni", "Ni", "Ni", "Ni", "Ni", "Ta", "Ta", "Ni", "Ni", "Ni", "Ni", "Ni", "Ni", "Ta", "Ta", "Ni", "Ni", "Ni", "Ni", "Ni", "Ni", "Ta", "Ta", "Ni", "Ni"], "cartesian_positions_angstrom": [[-3.704, 4.303, -15.781], [-3.756, 1.686, -15.769], [-1.423, 2.982, -15.713], [-6.204, 3.015, -15.723], [-1.382, 0.385, -15.691], [-6.177, 0.403, -15.687], [-8.577, 4.33, -15.671], [-8.593, 1.69, -15.662], [-4.512, 3.035, -13.923], [-9.424, 3.079, -13.758], [-2.387, 1.602, -13.714], [-6.888, 1.7, -13.707], [-2.3, 4.333, -13.641], [-6.986, 4.259, -13.636], [-4.64, 0.341, -13.568], [-9.4, 0.443, -13.325], [-1.5, 0.475, -12.199], [-7.989, 0.61, -12.0], [-1.414, 2.819, -12.005], [-8.047, 2.713, -11.914], [-4.948, 2.588, -11.806], [-4.77, 0.658, -11.725], [-1.606, 5.22, -10.24], [-1.592, 3.236, -10.155], [-7.945, 5.206, -10.146], [-7.96, 3.241, -10.082], [-4.808, 3.23, -10.038], [-4.786, 5.171, -9.995], [-0.013, 0.634, -9.263], [-3.143, 0.623, -9.2], [-3.17, 2.571, -9.199], [-0.008, 2.585, -9.192], [-6.401, 0.628, -9.15], [-6.399, 2.571, -9.124], [-0.007, 5.191, -7.387], [-3.181, 3.227, -7.374], [-3.163, 5.183, -7.347], [-0.005, 3.232, -7.373], [-6.391, 5.184, -7.312], [-6.383, 3.232, -7.321], [-4.772, 0.631, -6.446], [-7.993, 0.637, -6.44], [-1.581, 0.638, -6.443], [-1.592, 2.593, -6.432], [-4.772, 2.589, -6.428], [-7.985, 2.592, -6.42], [-4.779, -0.001, -4.592], [-4.78, 3.237, -4.604], [-1.591, 0.001, -4.594], [-1.594, 3.238, -4.606], [-7.977, 0.001, -4.591], [-7.975, 3.239, -4.599], [-6.377, 2.599, -3.682], [-6.377, 0.642, -3.682], [-3.188, 2.599, -3.682], [-3.188, 0.642, -3.682], [0.0, 2.599, -3.682], [0.0, 0.642, -3.682], [-3.188, 0.002, -1.841], [-3.188, 3.239, -1.841], [0.0, 0.002, -1.841], [0.0, 3.239, -1.841], [-6.377, 0.002, -1.841], [-6.377, 3.239, -1.841], [-4.783, 2.599, -0.92], [-4.783, 0.642, -0.92], [-1.594, 2.599, -0.92], [-1.594, 0.642, -0.92], [-7.971, 2.599, -0.92], [-7.971, 0.642, -0.92], [-1.594, 0.002, 0.92], [-1.594, 3.239, 0.92], [-7.971, 0.002, 0.92], [-7.971, 3.239, 0.92], [-4.783, 0.002, 0.92], [-4.783, 3.239, 0.92], [-3.188, 2.599, 1.841], [-3.188, 0.642, 1.841], [0.0, 2.599, 1.841], [0.0, 0.642, 1.841], [-6.377, 2.599, 1.841], [-6.377, 0.642, 1.841], [0.0, 0.002, 3.682], [0.0, 3.239, 3.682], [-6.377, 0.002, 3.682], [-6.377, 3.239, 3.682], [-3.188, 0.002, 3.682], [-3.188, 3.239, 3.682], [-1.597, 2.6, 4.594], [-1.595, 0.643, 4.606], [-7.973, 2.599, 4.593], [-7.974, 0.642, 4.603], [-4.776, 2.6, 4.591], [-4.78, 0.644, 4.598], [-4.768, 5.195, 6.42], [-7.98, 5.193, 6.428], [-1.596, 5.196, 6.432], [-4.76, 3.241, 6.44], [-1.607, 3.241, 6.443], [-7.981, 3.235, 6.446], [-6.371, 0.644, 7.322], [-6.361, 2.596, 7.312], [-0.008, 0.639, 7.372], [-0.024, 2.596, 7.346], [-3.184, 0.644, 7.373], [-3.18, 2.603, 7.387], [-6.353, 5.181, 9.126], [-6.35, 3.239, 9.15], [-0.018, 5.182, 9.196], [-3.179, 5.194, 9.192], [-0.043, 3.234, 9.198], [-3.173, 3.243, 9.263], [-7.964, 2.592, 9.993], [-7.947, 0.65, 10.035], [-4.793, 0.659, 10.084], [-1.596, 0.653, 10.154], [-4.805, 2.624, 10.148], [-1.578, 2.637, 10.239], [-7.975, 3.28, 11.722], [-7.825, 5.208, 11.804], [-4.708, 0.132, 11.916], [-1.778, 0.244, 12.002], [-4.759, 3.224, 12.001], [-1.681, 3.078, 12.203], [-3.347, 3.052, 13.326], [-8.105, 2.949, 13.566], [-5.761, 1.668, 13.639], [-0.875, 1.75, 13.635], [-0.796, 4.221, 13.708], [-5.853, 4.298, 13.709], [-3.324, 0.494, 13.759], [-8.227, 0.455, 13.926], [-4.144, 4.298, 15.665], [-4.164, 1.744, 15.675], [-6.568, 3.006, 15.689], [-1.791, 2.993, 15.689], [-8.985, 4.293, 15.767], [-1.756, 0.396, 15.715], [-6.536, 0.423, 15.727], [-9.038, 1.717, 15.784], [-2.67, 1.72, 17.737], [-7.455, 1.734, 17.76], [-5.015, 0.413, 17.733], [-0.267, 0.41, 17.779], [-0.306, 3.014, 17.773], [-5.07, 3.011, 17.728], [-2.672, 4.29, 17.741], [-7.449, 4.289, 17.761], [-1.146, 4.325, 19.793], [-5.929, 4.319, 19.793], [-3.547, 3.009, 19.778], [-8.31, 3.008, 19.809], [-8.318, 0.41, 19.801], [-3.544, 0.411, 19.788], [-1.146, 1.693, 19.794], [-5.929, 1.698, 19.793], [-9.187, 1.718, 21.85], [-4.405, 1.735, 21.826], [-2.022, 0.41, 21.808], [-6.838, 0.413, 21.854], [-6.794, 3.01, 21.859], [-1.992, 3.013, 21.815], [-9.186, 4.288, 21.847], [-4.412, 4.29, 21.826]]}, "structure_relaxed_in_r2scan": {"lattice_angstrom": [[0.0, 5.194, 0.0], [-9.565, 0.0, 0.0], [0.746, 2.6, 39.515]], "species": ["Ni", "Ni", "Ta", "Ta", "Ni", "Ni", "Ni", "Ni", "Ni", "Ni", "Ni", "Ni", "Ni", "Ni", "Ta", "Ta", "N", "N", "Ga", "Ga", "Ga", "N", "Ga", "N", "Ga", "N", "N", "Ga", "N", "N", "Ga", "Ga", "N", "Ga", "Ga", "N", "Ga", "N", "Ga", "N", "N", "N", "N", "Ga", "Ga", "Ga", "Ga", "N", "Ga", "N", "Ga", "N", "Ga", "N", "Ga", "N", "Ga", "N", "Ga", "N", "Ga", "N", "Ga", "N", "Ga", "N", "Ga", "N", "Ga", "N", "Ga", "N", "Ga", "N", "Ga", "N", "Ga", "N", "Ga", "N", "Ga", "N", "Ga", "N", "Ga", "N", "Ga", "N", "Ga", "N", "Ga", "N", "Ga", "N", "Ga", "Ga", "Ga", "N", "N", "N", "N", "Ga", "N", "Ga", "N", "Ga", "Ga", "N", "Ga", "Ga", "N", "N", "Ga", "N", "N", "N", "Ga", "Ga", "N", "Ga", "Ga", "Ga", "N", "N", "Ta", "Ta", "Ni", "Ni", "Ni", "Ni", "Ni", "Ni", "Ni", "Ni", "Ni", "Ni", "Ni", "Ta", "Ta", "Ni", "Ni", "Ni", "Ni", "Ni", "Ta", "Ta", "Ni", "Ni", "Ni", "Ni", "Ni", "Ni", "Ta", "Ta", "Ni", "Ni", "Ni", "Ni", "Ni", "Ni", "Ta", "Ta", "Ni", "Ni"], "cartesian_positions_angstrom": [[-3.621, 4.322, -15.775], [-3.68, 1.698, -15.759], [-1.336, 3.004, -15.708], [-6.099, 3.013, -15.68], [-1.306, 0.4, -15.671], [-6.117, 0.395, -15.645], [-8.481, 4.333, -15.625], [-8.514, 1.709, -15.623], [-4.374, 3.058, -13.885], [-9.379, 3.096, -13.726], [-2.3, 1.611, -13.733], [-6.839, 1.698, -13.679], [-2.231, 4.386, -13.631], [-6.868, 4.219, -13.61], [-4.562, 0.356, -13.562], [-9.346, 0.444, -13.316], [-1.482, 0.497, -12.181], [-7.999, 0.635, -11.937], [-1.388, 2.818, -12.012], [-8.053, 2.712, -11.898], [-5.122, 2.62, -11.849], [-4.793, 0.698, -11.731], [-1.616, 5.231, -10.256], [-1.604, 3.25, -10.151], [-7.964, 5.213, -10.119], [-7.978, 3.256, -10.054], [-4.843, 3.246, -10.055], [-4.804, 5.185, -10.02], [-0.033, 0.647, -9.239], [-3.16, 0.637, -9.206], [-3.2, 2.584, -9.24], [-0.028, 2.598, -9.192], [-6.408, 0.644, -9.134], [-6.412, 2.586, -9.122], [-0.021, 5.199, -7.389], [-3.194, 3.233, -7.384], [-3.174, 5.191, -7.37], [-0.016, 3.241, -7.358], [-6.397, 5.192, -7.316], [-6.392, 3.241, -7.306], [-4.776, 0.638, -6.441], [-8.002, 0.642, -6.432], [-1.596, 0.642, -6.438], [-1.609, 2.597, -6.444], [-4.778, 2.595, -6.436], [-7.996, 2.596, -6.423], [-4.779, 0.001, -4.6], [-4.78, 3.238, -4.597], [-1.593, 0.001, -4.602], [-1.596, 3.238, -4.602], [-7.978, 0.001, -4.596], [-7.975, 3.241, -4.59], [-6.377, 2.599, -3.682], [-6.377, 0.642, -3.682], [-3.188, 2.599, -3.682], [-3.188, 0.642, -3.682], [0.0, 2.599, -3.682], [0.0, 0.642, -3.682], [-3.188, 0.002, -1.841], [-3.188, 3.239, -1.841], [0.0, 0.002, -1.841], [0.0, 3.239, -1.841], [-6.377, 0.002, -1.841], [-6.377, 3.239, -1.841], [-4.783, 2.599, -0.92], [-4.783, 0.642, -0.92], [-1.594, 2.599, -0.92], [-1.594, 0.642, -0.92], [-7.971, 2.599, -0.92], [-7.971, 0.642, -0.92], [-1.594, 0.002, 0.92], [-1.594, 3.239, 0.92], [-7.971, 0.002, 0.92], [-7.971, 3.239, 0.92], [-4.783, 0.002, 0.92], [-4.783, 3.239, 0.92], [-3.188, 2.599, 1.841], [-3.188, 0.642, 1.841], [0.0, 2.599, 1.841], [0.0, 0.642, 1.841], [-6.377, 2.599, 1.841], [-6.377, 0.642, 1.841], [0.0, 0.002, 3.682], [0.0, 3.239, 3.682], [-6.377, 0.002, 3.682], [-6.377, 3.239, 3.682], [-3.188, 0.002, 3.682], [-3.188, 3.239, 3.682], [-1.595, 2.598, 4.602], [-1.592, 0.641, 4.603], [-7.974, 2.598, 4.601], [-7.973, 0.642, 4.598], [-4.775, 2.598, 4.597], [-4.778, 0.644, 4.591], [-4.754, 5.194, 6.424], [-7.971, 5.192, 6.438], [-1.576, 5.194, 6.445], [-4.747, 3.239, 6.434], [-1.588, 3.239, 6.439], [-7.972, 3.235, 6.442], [-6.357, 0.643, 7.31], [-6.351, 2.595, 7.32], [0.01, 0.636, 7.384], [-0.009, 2.594, 7.37], [-3.168, 0.644, 7.361], [-3.163, 2.602, 7.392], [-6.333, 5.183, 9.127], [-6.335, 3.241, 9.139], [0.018, 5.181, 9.238], [-3.153, 5.196, 9.196], [-0.019, 3.234, 9.207], [-3.147, 3.244, 9.244], [-7.942, 2.587, 10.022], [-7.905, 0.648, 10.056], [-4.767, 0.659, 10.062], [-1.575, 0.654, 10.153], [-4.781, 2.617, 10.128], [-1.562, 2.634, 10.258], [-7.944, 3.29, 11.734], [-7.636, 5.213, 11.849], [-4.68, 0.117, 11.907], [-1.78, 0.218, 12.015], [-4.732, 3.231, 11.95], [-1.68, 3.099, 12.183], [-3.376, 3.045, 13.322], [-8.15, 2.953, 13.568], [-5.844, 1.631, 13.621], [-0.92, 1.789, 13.632], [-0.846, 4.212, 13.735], [-5.882, 4.299, 13.689], [-3.343, 0.502, 13.731], [-8.33, 0.464, 13.897], [-4.194, 4.309, 15.631], [-4.225, 1.74, 15.635], [-6.592, 2.997, 15.658], [-1.832, 3.0, 15.676], [-9.029, 4.297, 15.766], [-1.808, 0.41, 15.712], [-6.605, 0.421, 15.692], [-9.088, 1.728, 15.781], [-2.722, 1.726, 17.712], [-7.484, 1.733, 17.733], [-5.06, 0.419, 17.693], [-0.314, 0.414, 17.756], [-0.35, 3.018, 17.757], [-5.11, 3.018, 17.699], [-2.721, 4.295, 17.714], [-7.474, 4.294, 17.734], [-1.193, 4.335, 19.762], [-5.976, 4.326, 19.762], [-3.596, 3.01, 19.75], [-8.355, 3.01, 19.774], [-8.356, 0.413, 19.765], [-3.597, 0.413, 19.759], [-1.192, 1.695, 19.762], [-5.976, 1.705, 19.762], [-9.229, 1.726, 21.812], [-4.471, 1.732, 21.792], [-2.075, 0.414, 21.765], [-6.892, 0.418, 21.832], [-6.844, 3.017, 21.826], [-2.038, 3.018, 21.766], [-9.231, 4.295, 21.808], [-4.48, 4.293, 21.79]]}}, {"contact_face": "(103)", "contact_strains_percent": [-2.6, -3.8], "area_angstrom2": 66.2, "formula": "Ga72N72Ni49Ta19", "electron_barrier_eV": 0.71, "hole_barrier_eV": 2.44, "interface_energy_J_per_m2": 1.91, "k_mesh": [4, 4, 1], "largest_force_eV_per_angstrom": 0.106, "relaxation_settled": true, "thickest_mixed_layer_angstrom": 1.3, "contact_atoms": 68, "contact_atoms_over_3.6_angstrom_from_the_semiconductors": 36, "structure_from_the_learned_potential": {"lattice_angstrom": [[6.377, 5.194, 0.0], [-6.377, 5.194, 0.0], [-1.445, 3.509, 37.856]], "species": ["Ni", "Ni", "Ni", "Ta", "Ta", "Ta", "Ni", "Ni", "Ni", "Ni", "Ni", "Ni", "Ni", "Ni", "Ni", "Ta", "Ni", "Ni", "Ni", "Ta", "Ta", "Ta", "Ni", "Ga", "Ga", "Ga", "N", "N", "N", "Ga", "N", "N", "N", "Ga", "Ga", "N", "Ga", "N", "Ga", "Ga", "N", "N", "Ga", "N", "Ga", "Ga", "N", "N", "N", "Ga", "Ga", "N", "N", "Ga", "Ga", "N", "N", "N", "N", "Ga", "Ga", "Ga", "Ga", "Ga", "N", "Ga", "N", "Ga", "N", "Ga", "N", "Ga", "N", "Ga", "N", "Ga", "N", "Ga", "N", "Ga", "N", "Ga", "N", "Ga", "N", "Ga", "N", "Ga", "N", "Ga", "N", "Ga", "N", "Ga", "N", "Ga", "N", "Ga", "N", "Ga", "N", "Ga", "N", "Ga", "N", "Ga", "N", "Ga", "N", "Ga", "N", "Ga", "N", "Ga", "N", "Ga", "N", "Ga", "N", "Ga", "N", "Ga", "N", "Ga", "N", "Ga", "N", "Ga", "Ga", "Ga", "N", "N", "Ga", "N", "N", "Ga", "N", "Ga", "Ga", "N", "N", "Ga", "N", "Ga", "N", "N", "N", "Ga", "N", "Ga", "Ga", "Ga", "Ga", "N", "Ga", "N", "N", "N", "Ga", "N", "N", "N", "Ga", "Ga", "Ga", "Ga", "Ta", "Ni", "Ta", "Ta", "Ni", "Ni", "Ni", "N", "Ni", "Ni", "Ni", "Ni", "Ni", "Ta", "Ta", "Ta", "Ni", "Ni", "Ni", "Ni", "Ni", "Ni", "Ni", "Ni", "Ni", "Ta", "Ta", "Ta", "Ni", "Ni", "Ni", "Ni", "Ni", "Ni", "Ni", "Ni", "Ni", "Ta", "Ta", "Ta", "Ni", "Ni", "Ni", "Ni", "Ni", "Ni"], "cartesian_positions_angstrom": [[0.848, 0.814, -16.829], [0.828, 7.818, -16.769], [0.742, 4.162, -16.462], [-2.998, 6.059, -16.307], [3.231, 7.769, -16.196], [3.188, 4.168, -16.167], [-0.649, 2.279, -15.688], [-0.639, 9.645, -15.686], [-0.582, 6.091, -15.662], [-4.523, 4.6, -15.125], [1.745, 6.036, -15.083], [1.814, 2.086, -14.907], [-1.852, 4.261, -14.803], [4.123, 5.947, -14.731], [-2.082, 7.712, -14.51], [0.414, 8.028, -14.264], [2.501, 4.095, -13.753], [0.06, 3.247, -13.707], [-3.437, 2.933, -13.673], [-0.014, 0.648, -13.364], [-3.201, 5.691, -13.171], [0.047, 5.542, -12.985], [3.194, 5.963, -12.546], [-1.487, 7.986, -12.146], [-1.635, 2.763, -12.076], [1.572, 2.77, -11.987], [-4.801, 5.882, -11.982], [5.002, 5.851, -11.969], [-1.641, 5.81, -11.908], [1.518, 7.834, -11.847], [1.492, 5.791, -11.725], [-1.594, 8.431, -10.218], [-1.594, 3.228, -10.159], [4.799, 5.196, -10.139], [-4.792, 5.21, -10.115], [1.598, 3.209, -10.104], [-1.598, 5.173, -10.065], [1.584, 8.453, -10.054], [1.592, 5.149, -9.955], [-3.164, 7.773, -9.226], [-3.194, 5.824, -9.201], [-0.001, 0.628, -9.2], [-0.015, 2.572, -9.203], [3.222, 5.822, -9.177], [-0.03, 7.783, -9.191], [3.203, 7.776, -9.193], [-0.028, 5.828, -9.142], [3.198, 3.226, -7.388], [-0.004, 3.228, -7.373], [0.0, 10.381, -7.345], [-3.194, 5.187, -7.343], [-0.014, 8.426, -7.365], [-3.183, 3.231, -7.366], [3.208, 5.183, -7.329], [-0.014, 5.184, -7.308], [1.6, 5.827, -6.439], [-4.785, 5.831, -6.442], [4.792, 5.832, -6.429], [-1.608, 5.83, -6.425], [1.598, 2.594, -6.447], [1.593, 7.786, -6.44], [-1.599, 7.785, -6.428], [-1.593, 2.593, -6.429], [1.596, 5.193, -4.59], [1.595, 3.236, -4.613], [-1.597, 5.192, -4.583], [-1.594, 3.238, -4.602], [4.785, 5.194, -4.586], [-1.596, 8.433, -4.602], [-4.783, 5.194, -4.593], [1.593, 8.431, -4.609], [0.0, 2.599, -3.682], [0.0, 0.642, -3.682], [-3.188, 2.599, -3.682], [3.188, 5.836, -3.682], [3.188, 2.599, -3.682], [-3.188, 5.836, -3.682], [0.0, 7.792, -3.682], [0.0, 5.836, -3.682], [3.188, 5.196, -1.841], [3.188, 3.239, -1.841], [0.0, 5.196, -1.841], [0.0, 3.239, -1.841], [0.0, 0.002, -1.841], [0.0, 8.433, -1.841], [-3.188, 5.196, -1.841], [-3.188, 3.239, -1.841], [1.594, 2.599, -0.92], [-4.783, 5.836, -0.92], [-1.594, 2.599, -0.92], [4.783, 5.836, -0.92], [-1.594, 7.792, -0.92], [-1.594, 5.836, -0.92], [1.594, 7.792, -0.92], [1.594, 5.836, -0.92], [4.783, 5.196, 0.92], [-1.594, 8.433, 0.92], [1.594, 5.196, 0.92], [1.594, 3.239, 0.92], [-4.783, 5.196, 0.92], [1.594, 8.433, 0.92], [-1.594, 5.196, 0.92], [-1.594, 3.239, 0.92], [3.188, 2.599, 1.841], [-3.188, 5.836, 1.841], [0.0, 2.599, 1.841], [0.0, 0.642, 1.841], [0.0, 7.792, 1.841], [0.0, 5.836, 1.841], [-3.188, 2.599, 1.841], [3.188, 5.836, 1.841], [0.0, 0.002, 3.682], [0.0, 8.433, 3.682], [3.188, 5.196, 3.682], [3.188, 3.239, 3.682], [-3.188, 5.196, 3.682], [-3.188, 3.239, 3.682], [0.0, 5.196, 3.682], [0.0, 3.239, 3.682], [-1.594, 7.792, 4.581], [-1.591, 5.838, 4.599], [1.593, 2.601, 4.592], [-4.787, 5.838, 4.604], [1.6, 7.79, 4.59], [1.597, 5.833, 4.617], [-1.596, 2.597, 4.585], [4.778, 5.835, 4.611], [-1.583, 5.199, 6.427], [-4.793, 5.197, 6.435], [4.771, 5.195, 6.445], [-1.601, 3.245, 6.42], [-1.593, 8.434, 6.422], [1.604, 5.196, 6.457], [1.615, 8.433, 6.433], [1.585, 3.239, 6.441], [0.013, 7.793, 7.302], [-3.185, 5.844, 7.331], [-3.186, 7.802, 7.321], [-0.028, 2.598, 7.33], [-0.02, 0.643, 7.374], [0.009, 5.836, 7.382], [3.21, 7.782, 7.353], [3.193, 5.826, 7.425], [-3.18, 5.168, 9.132], [0.018, 8.447, 9.128], [-0.05, 3.24, 9.165], [3.202, 3.255, 9.185], [-0.046, 10.404, 9.216], [-3.152, 3.223, 9.201], [0.014, 5.183, 9.222], [3.206, 5.22, 9.296], [1.549, 2.599, 9.968], [-1.543, 7.75, 9.975], [-4.772, 5.85, 10.027], [1.608, 7.784, 10.026], [-1.617, 5.824, 10.087], [1.588, 5.85, 10.222], [4.785, 5.872, 10.296], [-1.588, 2.682, 10.294], [1.434, 3.327, 11.764], [1.534, 8.486, 11.797], [-1.412, 8.376, 11.804], [-4.704, 5.255, 11.847], [-1.724, 5.048, 11.907], [1.536, 5.42, 12.168], [4.899, 5.277, 12.219], [3.167, 2.784, 12.553], [-3.416, 3.12, 13.014], [0.14, 8.032, 13.09], [-0.004, 3.177, 13.231], [0.463, 0.824, 13.626], [-3.313, 5.866, 13.72], [-0.509, 5.74, 13.842], [-1.857, 2.768, 13.902], [3.074, 4.572, 13.977], [-0.885, 9.572, 14.631], [1.683, 6.325, 14.702], [1.736, 2.509, 14.888], [-4.766, 4.251, 14.92], [4.254, 6.43, 15.14], [-2.146, 4.276, 15.256], [-2.187, 7.626, 15.386], [0.326, 4.312, 15.748], [0.204, 7.752, 15.883], [0.243, 0.896, 16.009], [2.806, 4.378, 16.315], [-3.669, 5.984, 16.391], [2.721, 7.825, 16.479], [5.146, 4.325, 17.018], [-1.164, 2.661, 16.982], [-1.178, 5.98, 16.948], [1.311, 6.038, 17.372], [-5.152, 4.304, 17.494], [1.321, 2.641, 17.445], [3.778, 6.084, 17.932], [-2.646, 4.338, 17.971], [-2.621, 7.75, 17.956], [-0.177, 0.886, 18.515], [-0.142, 4.347, 18.501], [-0.188, 7.742, 18.477], [2.344, 4.355, 18.987], [2.258, 7.774, 19.037], [-4.116, 6.043, 19.041], [-1.638, 6.035, 19.574], [4.777, 4.299, 19.584], [-1.632, 2.636, 19.521], [0.851, 6.06, 20.009], [0.796, 9.472, 20.126], [0.878, 2.62, 20.023], [3.346, 6.116, 20.616], [-3.158, 4.295, 20.576], [-3.053, 7.758, 20.585]]}, "structure_relaxed_in_r2scan": {"lattice_angstrom": [[6.377, 5.194, 0.0], [-6.377, 5.194, 0.0], [-1.399, 3.509, 37.866]], "species": ["Ni", "Ni", "Ni", "Ta", "Ta", "Ta", "Ni", "Ni", "Ni", "Ni", "Ni", "Ni", "Ni", "Ni", "Ni", "Ta", "Ni", "Ni", "Ni", "Ta", "Ta", "Ta", "Ni", "Ga", "Ga", "Ga", "N", "N", "N", "Ga", "N", "N", "N", "Ga", "Ga", "N", "Ga", "N", "Ga", "Ga", "N", "N", "Ga", "N", "Ga", "Ga", "N", "N", "N", "Ga", "Ga", "N", "N", "Ga", "Ga", "N", "N", "N", "N", "Ga", "Ga", "Ga", "Ga", "Ga", "N", "Ga", "N", "Ga", "N", "Ga", "N", "Ga", "N", "Ga", "N", "Ga", "N", "Ga", "N", "Ga", "N", "Ga", "N", "Ga", "N", "Ga", "N", "Ga", "N", "Ga", "N", "Ga", "N", "Ga", "N", "Ga", "N", "Ga", "N", "Ga", "N", "Ga", "N", "Ga", "N", "Ga", "N", "Ga", "N", "Ga", "N", "Ga", "N", "Ga", "N", "Ga", "N", "Ga", "N", "Ga", "N", "Ga", "N", "Ga", "N", "Ga", "N", "Ga", "Ga", "Ga", "N", "N", "Ga", "N", "N", "Ga", "N", "Ga", "Ga", "N", "N", "Ga", "N", "Ga", "N", "N", "N", "Ga", "N", "Ga", "Ga", "Ga", "Ga", "N", "Ga", "N", "N", "N", "Ga", "N", "N", "N", "Ga", "Ga", "Ga", "Ga", "Ta", "Ni", "Ta", "Ta", "Ni", "Ni", "Ni", "N", "Ni", "Ni", "Ni", "Ni", "Ni", "Ta", "Ta", "Ta", "Ni", "Ni", "Ni", "Ni", "Ni", "Ni", "Ni", "Ni", "Ni", "Ta", "Ta", "Ta", "Ni", "Ni", "Ni", "Ni", "Ni", "Ni", "Ni", "Ni", "Ni", "Ta", "Ta", "Ta", "Ni", "Ni", "Ni", "Ni", "Ni", "Ni"], "cartesian_positions_angstrom": [[0.823, 0.851, -16.799], [0.821, 7.846, -16.763], [0.701, 4.178, -16.42], [-3.003, 6.093, -16.293], [3.232, 7.784, -16.173], [3.165, 4.189, -16.152], [-0.673, 2.293, -15.658], [-0.655, 9.66, -15.689], [-0.578, 6.13, -15.672], [-4.528, 4.595, -15.158], [1.733, 6.052, -15.073], [1.805, 2.088, -14.867], [-1.82, 4.293, -14.828], [4.115, 5.945, -14.687], [-2.085, 7.719, -14.502], [0.422, 8.076, -14.258], [2.472, 4.125, -13.738], [0.05, 3.263, -13.689], [-3.418, 3.015, -13.625], [0.004, 0.648, -13.392], [-3.18, 5.629, -13.156], [0.086, 5.548, -13.008], [3.172, 5.954, -12.53], [-1.457, 7.987, -12.158], [-1.636, 2.772, -12.07], [1.603, 2.766, -12.01], [-4.782, 5.88, -11.972], [4.985, 5.876, -11.984], [-1.608, 5.829, -11.897], [1.538, 7.831, -11.835], [1.477, 5.822, -11.684], [-1.587, 8.437, -10.218], [-1.591, 3.237, -10.142], [4.798, 5.2, -10.16], [-4.79, 5.213, -10.114], [1.6, 3.207, -10.103], [-1.592, 5.18, -10.07], [1.581, 8.463, -10.038], [1.589, 5.139, -9.946], [-3.158, 7.779, -9.238], [-3.19, 5.832, -9.196], [-0.004, 0.635, -9.199], [-0.013, 2.577, -9.211], [3.224, 5.828, -9.174], [-0.03, 7.791, -9.194], [3.202, 7.783, -9.199], [-0.028, 5.837, -9.13], [3.2, 3.23, -7.384], [-0.002, 3.23, -7.366], [-0.001, 10.384, -7.355], [-3.193, 5.189, -7.352], [-0.015, 8.43, -7.356], [-3.182, 3.234, -7.359], [3.211, 5.187, -7.338], [-0.015, 5.186, -7.311], [1.601, 5.829, -6.436], [-4.784, 5.832, -6.442], [4.793, 5.834, -6.427], [-1.609, 5.832, -6.42], [1.6, 2.594, -6.454], [1.593, 7.788, -6.446], [-1.6, 7.787, -6.432], [-1.592, 2.594, -6.434], [1.596, 5.193, -4.594], [1.596, 3.236, -4.61], [-1.598, 5.192, -4.587], [-1.593, 3.238, -4.598], [4.785, 5.194, -4.591], [-1.596, 8.433, -4.598], [-4.783, 5.195, -4.599], [1.594, 8.432, -4.606], [0.0, 2.599, -3.682], [0.0, 0.642, -3.682], [-3.188, 2.599, -3.682], [3.188, 5.836, -3.682], [3.188, 2.599, -3.682], [-3.188, 5.836, -3.682], [0.0, 7.792, -3.682], [0.0, 5.836, -3.682], [3.188, 5.196, -1.841], [3.188, 3.239, -1.841], [0.0, 5.196, -1.841], [0.0, 3.239, -1.841], [0.0, 0.002, -1.841], [0.0, 8.433, -1.841], [-3.188, 5.196, -1.841], [-3.188, 3.239, -1.841], [1.594, 2.599, -0.92], [-4.783, 5.836, -0.92], [-1.594, 2.599, -0.92], [4.783, 5.836, -0.92], [-1.594, 7.792, -0.92], [-1.594, 5.836, -0.92], [1.594, 7.792, -0.92], [1.594, 5.836, -0.92], [4.783, 5.196, 0.92], [-1.594, 8.433, 0.92], [1.594, 5.196, 0.92], [1.594, 3.239, 0.92], [-4.783, 5.196, 0.92], [1.594, 8.433, 0.92], [-1.594, 5.196, 0.92], [-1.594, 3.239, 0.92], [3.188, 2.599, 1.841], [-3.188, 5.836, 1.841], [0.0, 2.599, 1.841], [0.0, 0.642, 1.841], [0.0, 7.792, 1.841], [0.0, 5.836, 1.841], [-3.188, 2.599, 1.841], [3.188, 5.836, 1.841], [0.0, 0.002, 3.682], [0.0, 8.433, 3.682], [3.188, 5.196, 3.682], [3.188, 3.239, 3.682], [-3.188, 5.196, 3.682], [-3.188, 3.239, 3.682], [0.0, 5.196, 3.682], [0.0, 3.239, 3.682], [-1.596, 7.79, 4.585], [-1.591, 5.836, 4.596], [1.592, 2.598, 4.596], [-4.787, 5.836, 4.601], [1.598, 7.788, 4.592], [1.597, 5.831, 4.615], [-1.596, 2.594, 4.587], [4.779, 5.833, 4.607], [-1.587, 5.19, 6.43], [-4.797, 5.19, 6.438], [4.768, 5.187, 6.448], [-1.605, 3.237, 6.416], [-1.6, 8.428, 6.419], [1.598, 5.188, 6.462], [1.608, 8.427, 6.428], [1.579, 3.233, 6.44], [0.005, 7.783, 7.304], [-3.189, 5.838, 7.323], [-3.193, 7.795, 7.329], [-0.034, 2.588, 7.336], [-0.022, 0.634, 7.372], [0.002, 5.827, 7.379], [3.204, 7.771, 7.35], [3.189, 5.817, 7.417], [-3.19, 5.162, 9.133], [0.004, 8.435, 9.12], [-0.06, 3.227, 9.163], [3.191, 3.241, 9.179], [-0.05, 10.391, 9.224], [-3.168, 3.216, 9.181], [0.004, 5.168, 9.232], [3.197, 5.205, 9.302], [1.539, 2.584, 9.978], [-1.557, 7.729, 9.98], [-4.777, 5.833, 10.025], [1.594, 7.768, 10.014], [-1.627, 5.796, 10.093], [1.578, 5.836, 10.208], [4.781, 5.851, 10.284], [-1.611, 2.657, 10.282], [1.431, 3.299, 11.764], [1.532, 8.454, 11.789], [-1.412, 8.37, 11.782], [-4.681, 5.235, 11.857], [-1.76, 5.031, 11.929], [1.499, 5.415, 12.173], [4.939, 5.27, 12.217], [3.179, 2.833, 12.592], [-3.379, 3.159, 12.946], [0.133, 8.032, 13.092], [0.024, 3.183, 13.273], [0.495, 0.817, 13.617], [-3.297, 5.907, 13.721], [-0.491, 5.733, 13.782], [-1.855, 2.786, 13.896], [3.04, 4.62, 13.975], [-0.909, 9.584, 14.578], [1.704, 6.375, 14.726], [1.736, 2.529, 14.891], [-4.742, 4.253, 14.919], [4.253, 6.458, 15.149], [-2.141, 4.287, 15.247], [-2.187, 7.669, 15.415], [0.336, 4.35, 15.754], [0.204, 7.787, 15.893], [0.26, 0.902, 15.99], [2.808, 4.415, 16.325], [-3.658, 5.988, 16.385], [2.735, 7.854, 16.502], [5.163, 4.359, 17.013], [-1.144, 2.682, 16.99], [-1.174, 6.001, 16.949], [1.316, 6.072, 17.386], [-5.14, 4.334, 17.509], [1.34, 2.659, 17.446], [3.792, 6.102, 17.936], [-2.634, 4.368, 17.983], [-2.606, 7.782, 17.967], [-0.159, 0.911, 18.525], [-0.118, 4.374, 18.506], [-0.168, 7.764, 18.512], [2.358, 4.379, 18.999], [2.281, 7.797, 19.047], [-4.097, 6.072, 19.056], [-1.614, 6.052, 19.596], [4.797, 4.332, 19.601], [-1.602, 2.669, 19.529], [0.874, 6.08, 20.038], [0.822, 9.496, 20.15], [0.906, 2.652, 20.045], [3.373, 6.153, 20.62], [-3.128, 4.308, 20.603], [-3.022, 7.781, 20.595]]}}], "notes_on_the_results": {"notes": ["the search could add or remove atoms at the chemical potentials given, as if from a reservoir, and the interface energy includes what that gained; had the two crystals been their only source, with pure elements left over, the same cells would give 1.74 J/m², or less if those elements reacted in turn"]}, "run_times": ["structure search with the learned potential PET-MAD, 5 runs (157 to 212 atoms): 1,033 to 1,609 s each on 16 vCPUs (AMD EPYC).", "r²SCAN relaxation in our DFT code, 3 runs (164 to 212 atoms): 423 to 1,012 s each on 16 vCPUs (AMD EPYC).", "r²SCAN single point in our DFT code (212 atoms): 1,804 s on 16 vCPUs (AMD EPYC).", "r²SCAN single point in our DFT code (164 atoms): 409 s on 16 vCPUs (AMD EPYC).", "r²SCAN single point in our DFT code (212 atoms): 180 s on 60 vCPUs (AMD EPYC)."]}